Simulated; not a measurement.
{"formula": "VFe2Pd", "space_group": "P4/mmm", "property": "optical response and colour of a metal", "method": {"name": "r²SCAN", "program": "dft", "known_error": "In our tests on 21 metals, its reflectance near 633 nm missed the measured one by 4 percentage points in the median, but by 19 to 28 in copper, TiN and AuAl₂, and in an earlier test by 38 in VN."}, "notes": ["The spectrum is that of independent particles, without local fields or spin–orbit coupling. The free electrons' damping isn't calculated, but taken as 0.1 eV. The transitions between bands are smeared by 0.1 eV, and their lifetimes, which would smooth peaks and dips, are left out.", "A reflectance is a flat surface's at normal incidence, and the colour is that of its mirror reflection in daylight. They and ε are means over polarisations. The film is free-standing and has that mean ε, and the sunlight is AM1.5G. The sphere is far smaller than the wavelength, and a value for a range is a mean over photon energy.", "These are the figures of the magnetic order that is given, and can change much with that order. The plasma energy and colour can be far off if the moments are false.", "The lowest plasmon is taken as the first energy at which ε₁ rises through zero with an ε₂ under 2, or under 5 if that zero is sharp. The strongest peak of energy loss can lie far higher. Over 8 eV ε₁ often grazes zero, so the plasmon can be many eV wide, and another zero could have counted. Its energy hasn't been tested against measurement.", "The remaining notes are on the crystal's structure and ground state.", "r²SCAN puts the magnetic metals Cr, Fe and Co too low in energy beside many of their compounds, so one that has been made can seem unstable, most of all where that element is among its competing phases.", "r²SCAN can give a metal moments that are too large, or that the real one lacks, and can choose the wrong order."], "structure": {"cell": {"a": 3.764, "c": 3.705}, "sites": [["V", "1a", 0, 0, 0], ["Fe", "2e", 0, 0.5, 0.5], ["Pd", "1c", 0.5, 0.5, 0]], "relaxed_in": "r²SCAN", "starting_structure": "a calculated one from the Alexandria database"}, "values": {"unscreened_plasma_energy_of_free_electrons_eV": 4.34, "least_unscreened_plasma_energy_over_polarisations_eV": 4.29, "polarisation_of_plasmon_and_onset": "none, as they are those of the mean ε", "lowest_plasmon_eV": 10.88, "interband_onset_eV": null, "reflectance_percent": {"450 nm": 68, "550 nm": 61, "633 nm": 60, "650 nm": 60}, "permittivity_at_633_nm": {"ε1": 6.4, "ε2": 36}, "interband_ε2": {"0.5 eV": 49, "0.75 eV": 28, "1 eV": 21, "1.25 eV": 28, "1.5 eV": 35, "2 eV": 35, "3 eV": 17, "5 eV": 6.8}, "colour_CIELAB": {"L*": 83, "a*": 1, "b*": -5, "C*": 5}, "sunlight_absorbed_by_an_opaque_piece_percent": 39, "daylight_through_a_10_nm_film_percent": 12, "width_of_hyperbolic_range_eV": 0.0, "absorption_of_a_small_sphere_in_water_um2_per_um3": {"400 to 700 nm": 8.8, "700 to 1350 nm": 3.5}, "mean_interband_ε2_from_800_to_2500_nm": 30}, "ground_state": {"method": "r²SCAN", "program": "dft", "energy_above_hull_meV_per_atom": 64, "magnetic_order": "ferrimagnetic"}, "notes_on_the_results": {"notes": ["The free electrons' plasma energy is 4.34 eV (4.4 across c and 4.3 along c). The mean ε₁ first rises through zero at 0.89 eV, but with an ε₂ of 24 that is too damped to count as a plasmon. The lowest zero that is sharp, or has little loss, is the plasmon at 10.88 eV.", "Up to 8 eV, the mean ε₂ of the transitions between bands has a local peak of 36 at 1.6 eV. It is already over 1 at 0.3 eV, the lowest energy that is looked at, so no onset is given. A clear window, in which it stays under 1 just above the plasmon, is looked for only where the plasmon lies under 5 eV.", "The absorption of a small sphere of it in water has no strong, clear peak between 0.5 and 5 eV, but rises to 78 μm² per μm³ by 5 eV. The sphere's plasmon needs ε₁ near −3.5 and a small ε₂.", "From 0.75 eV to 0.92 eV, ε₁ is negative for one polarisation and positive for another, and that is the widest of several such stretches. But to count as hyperbolic it has to be larger in size than ε₂ in both, and no such range is 0.05 eV wide. Within that stretch it comes nearest at 0.87 eV, where ε is −6.1 + 24i across c and 6.0 + 27i along c."]}, "run_times": {"this_property": ["r²SCAN single point with independent-particle optics (4 atoms, 3,888 k-points, 972-point k-mesh for the optics, 71 bands, k·p interpolation between the k-points, spin-polarised): 89 s on 4 vCPUs (AMD EPYC)."]}}